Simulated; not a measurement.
{"formula": "ScAu2Zn4", "space_group": "P4_2/mnm", "property": "electric field gradients and quadrupole couplings", "method": {"name": "r²SCAN", "program": "dft", "known_error": "These runs use's own PAW data, which differ from the ground state's."}, "notes": ["The gradients are for atoms at rest. Vzz is the tensor's principal value of largest size. A coupling is the size of eQVzz/h, for the isotope's tabulated quadrupole moment Q (Stone, IAEA, INDC(NDS)-0833, 2021).", "Spin–orbit coupling is left out, which can move the gradients at and beside Au. In our tests it moved some heavy elements' by next to nothing, and Bi's in Bi₂Se₃ by over half."], "caution": "Some of these results are doubtful; see the notes after them.", "structure": {"cell": {"a": 7.405, "c": 4.282}, "sites": [["Sc", "2a", 0, 0, 0], ["Au", "4f", 0.3066, 0.3066, 0], ["Zn", "8i", 0.1372, 0.6099, 0]], "relaxed_in": "r²SCAN", "starting_structure": "a calculated one from the Alexandria database"}, "values": {"sites": {"Sc": {"Vzz_1e21_V_per_m2": 4.42, "asymmetry": 0.4, "isotope": "45Sc", "quadrupole_coupling_size_MHz": 23.5, "highest_NQR_line_MHz": 4.95}, "Au": {"Vzz_1e21_V_per_m2": 23.6, "asymmetry": 0.59, "Vzz_axis": "at right angles to c", "isotope": "197Au", "quadrupole_coupling_size_MHz": 313, "highest_NQR_line_MHz": 165}, "Zn": {"Vzz_1e21_V_per_m2": 4.33, "asymmetry": 0.39, "isotope": "67Zn", "quadrupole_coupling_size_MHz": 12.8, "highest_NQR_line_MHz": 3.72}}}, "ground_state": {"method": "r²SCAN", "program": "dft", "energy_above_hull_meV_per_atom": 45, "magnetic_order": "none"}, "notes_on_the_results": {"notes": ["By Löwdin's projections in the DFT code, Au's d orbitals hold 9.72 electrons, and dxy + dx²−y² − (dxz + dyz)/2 − dz² is −0.02, with z along the axis of Vzz. These counts move charge from anions to cations, so they compare only between sites with like neighbours, and to about 0.03 electron. A positive imbalance makes Vzz more positive, but uneven p orbitals, which aren't counted, often outweigh it.", "The gradient at Au is less sure than the known error says. Those of linear gold(I) were 11 to 38% too small, and those of square-planar gold(III) up to 1.9 mm/s off, most of all where the measured one is near zero.", "At Sc and Zn, a coarser mesh of k-points may change the gradient by up to a quarter, or by 0.04 × 10²¹ V/m² where it is small."]}, "run_times": {"this_property": ["r²SCAN single point with electric field gradients (14 atoms, 784 k-points): 60 s on 4 vCPUs (Intel Xeon).", "r²SCAN single point with electric field gradients on a coarser k-mesh as a check (14 atoms, 384 k-points): 32 s on 4 vCPUs (Intel Xeon).", "r²SCAN single point (14 atoms, 384 k-points): 42 s on 4 vCPUs (AMD EPYC).", "Together these used 8.9 vCPU-minutes."]}}